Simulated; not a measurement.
{"formula": "Mn4Fe8GeSi3", "space_group": "R-3m", "property": "Bader charges", "method": {"name": "r²SCAN, with Bader's analysis of the density", "program": "our DFT code", "known_error": "In our tests on over 100 crystals, our DFT code's and VASP's mean charges of an element differed by 0.01 e in the median, and by about 0.3 e at most, in perchlorates, where our DFT code's match a calculation with all the electrons."}, "notes": ["Sites are numbered by element in the order of the structure's list, and are given only where an element's atoms differ by 0.05 e or more.", "A Bader charge is not an oxidation state: in a salt it's usually smaller, and in an alloy it also counts how the atoms share the space.", "Our own script averages the atoms' charges, and gives any maximum of the density on a bond between two like atoms of a non-metal or metalloid to those atoms.", "Electrons between the atoms, as in an electride, count as an atom's unless the density has a maximum there.", "The remaining notes are on the crystal's structure and ground state.", "r²SCAN puts the magnetic metals Cr, Fe and Co too low in energy beside many of their compounds, so one that has been made can seem unstable, most of all where that element is among its competing phases.", "r²SCAN can give a metal moments that are too large, or that the real one lacks, and can choose the wrong order."], "values": {"mean_charges_e": {"Mn": 0.53, "Fe": -0.23, "Ge": -0.22, "Si": -0.02}, "charges_of_unlike_sites_e": {"Fe1": -0.24, "Fe2": -0.27, "Fe3": -0.16, "Fe4": -0.25}, "mean_basin_volumes_Å3": {"Mn": 9.6, "Fe": 11.1, "Ge": 13.1, "Si": 11.8}}, "structure": {"cell": {"a": 3.95, "c": 38.967}, "sites": [["Mn", "6c", 0, 0, 0.1255], ["Mn", "6c", 0, 0, 0.3759], ["Fe", "6c", 0, 0, 0.0648], ["Fe", "6c", 0, 0, 0.1868], ["Fe", "6c", 0, 0, 0.3125], ["Fe", "6c", 0, 0, 0.4374], ["Ge", "3a", 0, 0, 0], ["Si", "3b", 0, 0, 0.5], ["Si", "6c", 0, 0, 0.2495]], "relaxed_in": "r²SCAN", "starting_structure": "a calculated one from the Materials Project"}, "ground_state": {"method": "r²SCAN", "program": "our DFT code", "energy_above_hull_meV_per_atom": 111, "magnetic_order": "antiferromagnetic"}, "run_times": {"this_property": ["Our DFT code, r²SCAN single point with Bader charges (16 atoms, 1,568 k-points, spin-polarised): 3.6 min on 16 vCPUs (AMD EPYC)."]}}